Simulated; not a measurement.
{"formula": "BaCa2MgSe4", "space_group": "Cmcm", "property": "band gap under pressure", "method": {"name": "r²SCAN+rVV10, from cells of slightly less and more volume with the shape and atoms relaxed, at 0 K", "program": "dft", "known_error": "In our tests of r²SCAN on nine mostly stiff crystals without moments, the gap's dE/d ln V was on average 1.0 eV from the measured one and its dE/dP 7 meV per GPa, though a soft crystal's error per GPa can be many times that."}, "notes": ["The remaining notes are on the crystal's structure and ground state.", "The gap in r²SCAN+rVV10 is typically 20 to 30% too narrow, by our tests."], "values": {"gap_slope_with_pressure_meV_per_GPa": -42.5, "gap_slope_with_log_volume_eV": 1.95, "least_direct_gap_slope_with_log_volume_eV": 1.16, "hydrostatic_bulk_modulus_GPa": 45.9}, "structure": {"cell": {"a": 4.264, "b": 14.36, "c": 14.544}, "sites": [["Ba", "4c", 0, 0.1194, 0.25], ["Ca", "8f", 0, 0.3714, 0.0494], ["Mg", "4c", 0, 0.8474, 0.25], ["Se", "4a", 0, 0, 0], ["Se", "4c", 0, 0.4451, 0.25], ["Se", "8f", 0, 0.2627, 0.6169]], "relaxed_in": "r²SCAN+rVV10", "starting_structure": "a calculated one from the Alexandria database"}, "ground_state": {"method": "r²SCAN+rVV10", "program": "dft", "energy_above_hull_meV_per_atom": 48, "band_gap_eV": 2.3, "magnetic_order": "none"}, "notes_on_the_results": {"notes": ["With 2% less and more volume (steps of 0.02 in ln V), and the shape and atoms relaxed, the pressure changes by +0.96 and −0.88 GPa, which is a bulk modulus of 45.9 GPa. Each 1% of volume changes a by 0.26%, b by 0.31% and c by 0.43%.", "The r²SCAN+rVV10 gap changes by −42 meV when squeezed and by +36 meV when stretched, so dE/d ln V is 1.95 eV and dE/dP is −42.5 meV per GPa.", "The least direct gap changes by −23 meV when squeezed and by +23 meV when stretched, so its dE/d ln V is 1.16 eV and its dE/dP is −25.2 meV per GPa."]}, "run_times": {"this_property": ["r²SCAN+rVV10 relaxation in a fixed cell, 6 runs (16 atoms, 96 k-points): from 15 s (3 steps) to 34 s (4 steps) on 16 vCPUs, summing to 2.5 min.", "r²SCAN+rVV10 single point with band energies, 3 runs (16 atoms, 24 k-points, bands at 32 k-points): 12 to 15 s each on 16 vCPUs (Intel Xeon), summing to 40 s.", "Together these used 51 vCPU-minutes."]}}